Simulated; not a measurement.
{"series": "Core levels after adsorption of SiH3(NEt2) on the metals, nitrides and oxides that meet in selective deposition", "what_changes": "the surface", "about": "These values are gathered from the members' own records, and the series may have further members that aren't given here. A pair of members is compared in the methods that have both. The methods disagree on it if two put it in opposite orders, each by more than any stated margin, and it's otherwise too close to tell if one is within that margin. Signs are counted likewise. A percentage is null where the mean size is within the margin. Agreement between methods doesn't show that they're right.", "quantities": [{"quantity": "Si 2p3/2 binding energy from the Fermi level, in eV", "methods_and_checks": ["Plane-wave PAW DFT in VASP 6.6.1, as the difference of total energies with and without a core hole, corrected on a surface for the hole's periodic images. Each functional takes the same structure, which r²SCAN+rVV10 in our DFT code relaxed, mostly from a learned potential's proposal. Each element's binding energies are tied to one measured line, so the functionals' agreement on their size shows little, and it's their changes between members that test them. The runs have a frozen core, and on our test molecules r²SCAN's 2p shifts of Al, Si, P and S were on average 6 to 7% larger than all-electron PySCF's, by up to 0.6 eV, and some metals' were off by as large a share or more. A small shift whose initial- and final-state parts nearly cancel can be off by a larger one. A member with unlike atoms of an element gives the sort that its note names. Unless the quantity names an element, that atom can be of another element from one member to the next, as the one that binds comes first. Outside metals each face has its own zero, its vacuum level, so a change of binding energy between faces includes that of their potentials, and spectra wouldn't show it as it stands. Members can differ in their site and coverage, and their own records have the known errors."], "members": [{"member": "bare Cu(111)", "note": "2p3/2 of Si in SiH3(NEt2), bonded to 3 H and N, and to 2 Cu of the surface; its sort is unchecked against measurements", "r²SCAN": 100.58, "RPBE": 100.59, "PBEsol": 100.57}, {"member": "Ru(0001), with a quarter layer of O in hcp hollows (2×2)", "note": "2p3/2 of Si in SiH3(NEt2), bonded to 3 H and N, and to Ru of the surface; its sort is unchecked against measurements", "r²SCAN": 100.5, "RPBE": 100.52, "PBEsol": 100.44}, {"member": "bare Mo(110)", "note": "2p3/2 of Si in SiH3(NEt2), bonded to 3 H and N, and to 2 Mo of the surface; its sort is unchecked against measurements", "r²SCAN": 100.31, "RPBE": 100.33, "PBEsol": 100.32}], "agreement": {"margin": 0.1, "all methods": {"on_each_member's_sign": {"agree": 3, "disagree": 0}, "on_each_pair's_order": {"agree": 2, "disagree": 0, "too_close_to_tell": 1}}, "RPBE against r²SCAN": {"on_each_member's_sign": {"agree": 3, "disagree": 0}, "on_each_pair's_order": {"agree": 2, "disagree": 0, "too_close_to_tell": 1}, "mean_difference": 0.0167, "mean_absolute_difference_as_percent_of_the_mean_size": 0.0, "mean_absolute_difference_in_changes_between_members_as_percent_of_their_mean_size": 3.7}, "PBEsol against r²SCAN": {"on_each_member's_sign": {"agree": 3, "disagree": 0}, "on_each_pair's_order": {"agree": 2, "disagree": 0, "too_close_to_tell": 1}, "mean_difference": -0.02, "mean_absolute_difference_as_percent_of_the_mean_size": 0.0, "mean_absolute_difference_in_changes_between_members_as_percent_of_their_mean_size": 25.9}}}, {"quantity": "shift from free SiH3(NEt2)'s Si bonded to 3 H and N, in eV", "methods_and_checks": ["Plane-wave PAW DFT in VASP 6.6.1, as the difference of total energies with and without a core hole, corrected on a surface for the hole's periodic images. Each functional takes the same structure, which r²SCAN+rVV10 in our DFT code relaxed, mostly from a learned potential's proposal. Each element's binding energies are tied to one measured line, so the functionals' agreement on their size shows little, and it's their changes between members that test them. The runs have a frozen core, and on our test molecules r²SCAN's 2p shifts of Al, Si, P and S were on average 6 to 7% larger than all-electron PySCF's, by up to 0.6 eV, and some metals' were off by as large a share or more. A small shift whose initial- and final-state parts nearly cancel can be off by a larger one. A member with unlike atoms of an element gives the sort that its note names. Unless the quantity names an element, that atom can be of another element from one member to the next, as the one that binds comes first. Outside metals each face has its own zero, its vacuum level, so a change of binding energy between faces includes that of their potentials, and spectra wouldn't show it as it stands. Members can differ in their site and coverage, and their own records have the known errors."], "members": [{"member": "bare Cu(111)", "note": "2p3/2 of Si in SiH3(NEt2), bonded to 3 H and N, and to 2 Cu of the surface; counted from free SiH3(NEt2)'s Si bonded to 3 H and N; its sort is unchecked against measurements", "r²SCAN": -1.11, "RPBE": -1.29, "PBEsol": -1.02}, {"member": "Ru(0001), with a quarter layer of O in hcp hollows (2×2)", "note": "2p3/2 of Si in SiH3(NEt2), bonded to 3 H and N, and to Ru of the surface; counted from free SiH3(NEt2)'s Si bonded to 3 H and N; its sort is unchecked against measurements", "r²SCAN": -0.83, "RPBE": -0.95, "PBEsol": -0.77}, {"member": "bare Mo(110)", "note": "2p3/2 of Si in SiH3(NEt2), bonded to 3 H and N, and to 2 Mo of the surface; counted from free SiH3(NEt2)'s Si bonded to 3 H and N; its sort is unchecked against measurements", "r²SCAN": -1.6, "RPBE": -1.71, "PBEsol": -1.45}, {"member": "hydroxylated monoclinic HfO₂(-111), with 2.3 terminal OH and 2.3 bridging OH per nm²", "note": "2p3/2 of Si in SiH3(NEt2), bonded to 3 H and N, and to 2 O of the surface; counted from free SiH3(NEt2)'s Si bonded to 3 H and N; its sort is unchecked against measurements", "r²SCAN": -0.33, "HSE06": -0.26, "PBEsol": -0.43}, {"member": "α-cristobalite SiO₂(101) with 4.9 single silanols per nm²", "note": "2p3/2 of Si in SiH3(NEt2) (which has no bond to the surface), bonded to 3 H and N; counted from free SiH3(NEt2)'s Si bonded to 3 H and N; its sort is unchecked against measurements", "r²SCAN": 0.28, "HSE06": 0.28, "PBEsol": 0.24}], "agreement": {"margin": 0.1, "all methods": {"on_each_member's_sign": {"agree": 5, "disagree": 0}, "on_each_pair's_order": {"agree": 10, "disagree": 0}}, "PBEsol against r²SCAN": {"on_each_member's_sign": {"agree": 5, "disagree": 0}, "on_each_pair's_order": {"agree": 10, "disagree": 0}, "mean_difference": 0.032, "mean_absolute_difference_as_percent_of_the_mean_size": 10.6, "mean_absolute_difference_in_changes_between_members_as_percent_of_their_mean_size": 13.9}, "RPBE against r²SCAN": {"on_each_member's_sign": {"agree": 3, "disagree": 0}, "on_each_pair's_order": {"agree": 3, "disagree": 0}, "mean_difference": -0.137, "mean_absolute_difference_as_percent_of_the_mean_size": 11.6, "mean_absolute_difference_in_changes_between_members_as_percent_of_their_mean_size": 9.1}, "HSE06 against r²SCAN": {"on_each_member's_sign": {"agree": 2, "disagree": 0}, "on_each_pair's_order": {"agree": 1, "disagree": 0}, "mean_difference": 0.035, "mean_absolute_difference_as_percent_of_the_mean_size": 11.5, "mean_absolute_difference_in_changes_between_members_as_percent_of_their_mean_size": 11.5}}}, {"quantity": "N 1s binding energy from the Fermi level, in eV", "methods_and_checks": ["Plane-wave PAW DFT in VASP 6.6.1, as the difference of total energies with and without a core hole, corrected on a surface for the hole's periodic images. Each functional takes the same structure, which r²SCAN+rVV10 in our DFT code relaxed, mostly from a learned potential's proposal. Each element's binding energies are tied to one measured line, so the functionals' agreement on their size shows little, and it's their changes between members that test them. The runs have a frozen core, and on our test molecules r²SCAN's 2p shifts of Al, Si, P and S were on average 6 to 7% larger than all-electron PySCF's, by up to 0.6 eV, and some metals' were off by as large a share or more. A small shift whose initial- and final-state parts nearly cancel can be off by a larger one. A member with unlike atoms of an element gives the sort that its note names. Unless the quantity names an element, that atom can be of another element from one member to the next, as the one that binds comes first. Outside metals each face has its own zero, its vacuum level, so a change of binding energy between faces includes that of their potentials, and spectra wouldn't show it as it stands. Members can differ in their site and coverage, and their own records have the known errors."], "members": [{"member": "bare Cu(111)", "note": "1s of N in SiH3(NEt2), bonded to 2 C and Si, and to Cu of the surface; its sort is unchecked against measurements", "r²SCAN": 398.72, "RPBE": 398.76, "PBEsol": 398.85}, {"member": "Ru(0001), with a quarter layer of O in hcp hollows (2×2)", "note": "1s of N in SiH3(NEt2), bonded to 2 C and Si; its own record has a doubt; its sort is unchecked against measurements. With a hole in every cell the work function is under 2 eV, so the species probably draws too many electrons.", "r²SCAN": 398.13, "RPBE": 398.21, "PBEsol": 398.26}, {"member": "bare Mo(110)", "note": "1s of N in SiH3(NEt2), bonded to 2 C and Si, and to Mo of the surface; its sort is unchecked against measurements", "r²SCAN": 398.67, "RPBE": 398.71, "PBEsol": 398.83}], "agreement": {"margin": 0.1, "all methods": {"on_each_member's_sign": {"agree": 3, "disagree": 0}, "on_each_pair's_order": {"agree": 2, "disagree": 0, "too_close_to_tell": 1}}, "RPBE against r²SCAN": {"on_each_member's_sign": {"agree": 3, "disagree": 0}, "on_each_pair's_order": {"agree": 2, "disagree": 0, "too_close_to_tell": 1}, "mean_difference": 0.0533, "mean_absolute_difference_as_percent_of_the_mean_size": 0.0, "mean_absolute_difference_in_changes_between_members_as_percent_of_their_mean_size": 6.8}, "PBEsol against r²SCAN": {"on_each_member's_sign": {"agree": 3, "disagree": 0}, "on_each_pair's_order": {"agree": 2, "disagree": 0, "too_close_to_tell": 1}, "mean_difference": 0.14, "mean_absolute_difference_as_percent_of_the_mean_size": 0.0, "mean_absolute_difference_in_changes_between_members_as_percent_of_their_mean_size": 5.1}}}, {"quantity": "shift from free SiH3(NEt2)'s N bonded to 2 C and Si, in eV", "methods_and_checks": ["Plane-wave PAW DFT in VASP 6.6.1, as the difference of total energies with and without a core hole, corrected on a surface for the hole's periodic images. Each functional takes the same structure, which r²SCAN+rVV10 in our DFT code relaxed, mostly from a learned potential's proposal. Each element's binding energies are tied to one measured line, so the functionals' agreement on their size shows little, and it's their changes between members that test them. The runs have a frozen core, and on our test molecules r²SCAN's 2p shifts of Al, Si, P and S were on average 6 to 7% larger than all-electron PySCF's, by up to 0.6 eV, and some metals' were off by as large a share or more. A small shift whose initial- and final-state parts nearly cancel can be off by a larger one. A member with unlike atoms of an element gives the sort that its note names. Unless the quantity names an element, that atom can be of another element from one member to the next, as the one that binds comes first. Outside metals each face has its own zero, its vacuum level, so a change of binding energy between faces includes that of their potentials, and spectra wouldn't show it as it stands. Members can differ in their site and coverage, and their own records have the known errors."], "members": [{"member": "bare Cu(111)", "note": "1s of N in SiH3(NEt2), bonded to 2 C and Si, and to Cu of the surface; counted from free SiH3(NEt2)'s N bonded to 2 C and Si; its sort is unchecked against measurements", "r²SCAN": -0.39, "RPBE": -0.55, "PBEsol": -0.35}, {"member": "Ru(0001), with a quarter layer of O in hcp hollows (2×2)", "note": "1s of N in SiH3(NEt2), bonded to 2 C and Si; counted from free SiH3(NEt2)'s N bonded to 2 C and Si; its own record has a doubt; its sort is unchecked against measurements. With a hole in every cell the work function is under 2 eV, so the species probably draws too many electrons.", "r²SCAN": -0.61, "RPBE": -0.69, "PBEsol": -0.57}, {"member": "bare Mo(110)", "note": "1s of N in SiH3(NEt2), bonded to 2 C and Si, and to Mo of the surface; counted from free SiH3(NEt2)'s N bonded to 2 C and Si; its sort is unchecked against measurements", "r²SCAN": -0.65, "RPBE": -0.77, "PBEsol": -0.56}, {"member": "hydroxylated monoclinic HfO₂(-111), with 2.3 terminal OH and 2.3 bridging OH per nm²", "note": "1s of N in SiH3(NEt2), bonded to 2 C and Si, and to Hf of the surface; counted from free SiH3(NEt2)'s N bonded to 2 C and Si; its sort is unchecked against measurements", "r²SCAN": -0.95, "HSE06": -0.88, "PBEsol": -0.96}, {"member": "α-cristobalite SiO₂(101) with 4.9 single silanols per nm²", "note": "1s of N in SiH3(NEt2) (which has no bond to the surface), bonded to 2 C and Si; counted from free SiH3(NEt2)'s N bonded to 2 C and Si; its sort is unchecked against measurements", "r²SCAN": 0.44, "HSE06": 0.47, "PBEsol": 0.42}], "agreement": {"margin": 0.1, "all methods": {"on_each_member's_sign": {"agree": 5, "disagree": 0}, "on_each_pair's_order": {"agree": 9, "disagree": 0, "too_close_to_tell": 1}}, "PBEsol against r²SCAN": {"on_each_member's_sign": {"agree": 5, "disagree": 0}, "on_each_pair's_order": {"agree": 9, "disagree": 0, "too_close_to_tell": 1}, "mean_difference": 0.028, "mean_absolute_difference_as_percent_of_the_mean_size": 6.6, "mean_absolute_difference_in_changes_between_members_as_percent_of_their_mean_size": 8.9}, "RPBE against r²SCAN": {"on_each_member's_sign": {"agree": 3, "disagree": 0}, "on_each_pair's_order": {"agree": 2, "disagree": 0, "too_close_to_tell": 1}, "mean_difference": -0.12, "mean_absolute_difference_as_percent_of_the_mean_size": 21.8, "mean_absolute_difference_in_changes_between_members_as_percent_of_their_mean_size": 30.8}, "HSE06 against r²SCAN": {"on_each_member's_sign": {"agree": 2, "disagree": 0}, "on_each_pair's_order": {"agree": 1, "disagree": 0}, "mean_difference": 0.05, "mean_absolute_difference_as_percent_of_the_mean_size": 7.2, "mean_absolute_difference_in_changes_between_members_as_percent_of_their_mean_size": 2.9}}}, {"quantity": "C 1s binding energy from the Fermi level, in eV", "methods_and_checks": ["Plane-wave PAW DFT in VASP 6.6.1, as the difference of total energies with and without a core hole, corrected on a surface for the hole's periodic images. Each functional takes the same structure, which r²SCAN+rVV10 in our DFT code relaxed, mostly from a learned potential's proposal. Each element's binding energies are tied to one measured line, so the functionals' agreement on their size shows little, and it's their changes between members that test them. The runs have a frozen core, and on our test molecules r²SCAN's 2p shifts of Al, Si, P and S were on average 6 to 7% larger than all-electron PySCF's, by up to 0.6 eV, and some metals' were off by as large a share or more. A small shift whose initial- and final-state parts nearly cancel can be off by a larger one. A member with unlike atoms of an element gives the sort that its note names. Unless the quantity names an element, that atom can be of another element from one member to the next, as the one that binds comes first. Outside metals each face has its own zero, its vacuum level, so a change of binding energy between faces includes that of their potentials, and spectra wouldn't show it as it stands. Members can differ in their site and coverage, and their own records have the known errors."], "members": [{"member": "bare Cu(111)", "note": "1s of C in SiH3(NEt2), bonded to 2 H, N and C; its sort is unchecked against measurements", "r²SCAN": 285.69, "RPBE": 285.68, "PBEsol": 285.63}, {"member": "Ru(0001), with a quarter layer of O in hcp hollows (2×2)", "note": "1s of C in SiH3(NEt2), bonded to 2 H, N and C; its own record has a doubt; its sort is unchecked against measurements. With a hole in every cell the work function is under 2 eV, so the species probably draws too many electrons.", "r²SCAN": 285.63, "RPBE": 285.72, "PBEsol": 285.6}, {"member": "bare Mo(110)", "note": "1s of C in SiH3(NEt2), bonded to 2 H, N and C; its sort is unchecked against measurements", "r²SCAN": 285.55, "RPBE": 285.5, "PBEsol": 285.48}], "agreement": {"margin": 0.1, "all methods": {"on_each_member's_sign": {"agree": 3, "disagree": 0}, "on_each_pair's_order": {"agree": 1, "disagree": 0, "too_close_to_tell": 2}}, "RPBE against r²SCAN": {"on_each_member's_sign": {"agree": 3, "disagree": 0}, "on_each_pair's_order": {"agree": 1, "disagree": 0, "too_close_to_tell": 2}, "mean_difference": 0.01, "mean_absolute_difference_as_percent_of_the_mean_size": 0.0, "mean_absolute_difference_in_changes_between_members_as_percent_of_their_mean_size": null}, "PBEsol against r²SCAN": {"on_each_member's_sign": {"agree": 3, "disagree": 0}, "on_each_pair's_order": {"agree": 1, "disagree": 0, "too_close_to_tell": 2}, "mean_difference": -0.0533, "mean_absolute_difference_as_percent_of_the_mean_size": 0.0, "mean_absolute_difference_in_changes_between_members_as_percent_of_their_mean_size": null}}}, {"quantity": "shift from free SiH3(NEt2)'s C bonded to 2 H, N and C, in eV", "methods_and_checks": ["Plane-wave PAW DFT in VASP 6.6.1, as the difference of total energies with and without a core hole, corrected on a surface for the hole's periodic images. Each functional takes the same structure, which r²SCAN+rVV10 in our DFT code relaxed, mostly from a learned potential's proposal. Each element's binding energies are tied to one measured line, so the functionals' agreement on their size shows little, and it's their changes between members that test them. The runs have a frozen core, and on our test molecules r²SCAN's 2p shifts of Al, Si, P and S were on average 6 to 7% larger than all-electron PySCF's, by up to 0.6 eV, and some metals' were off by as large a share or more. A small shift whose initial- and final-state parts nearly cancel can be off by a larger one. A member with unlike atoms of an element gives the sort that its note names. Unless the quantity names an element, that atom can be of another element from one member to the next, as the one that binds comes first. Outside metals each face has its own zero, its vacuum level, so a change of binding energy between faces includes that of their potentials, and spectra wouldn't show it as it stands. Members can differ in their site and coverage, and their own records have the known errors."], "members": [{"member": "bare Cu(111)", "note": "1s of C in SiH3(NEt2), bonded to 2 H, N and C; counted from free SiH3(NEt2)'s C bonded to 2 H, N and C; its sort is unchecked against measurements", "r²SCAN": -0.85, "RPBE": -1.03, "PBEsol": -0.87}, {"member": "Ru(0001), with a quarter layer of O in hcp hollows (2×2)", "note": "1s of C in SiH3(NEt2), bonded to 2 H, N and C; counted from free SiH3(NEt2)'s C bonded to 2 H, N and C; its own record has a doubt; its sort is unchecked against measurements. With a hole in every cell the work function is under 2 eV, so the species probably draws too many electrons.", "r²SCAN": -0.55, "RPBE": -0.58, "PBEsol": -0.51}, {"member": "bare Mo(110)", "note": "1s of C in SiH3(NEt2), bonded to 2 H, N and C; counted from free SiH3(NEt2)'s C bonded to 2 H, N and C; its sort is unchecked against measurements", "r²SCAN": -1.22, "RPBE": -1.37, "PBEsol": -1.2}, {"member": "hydroxylated monoclinic HfO₂(-111), with 2.3 terminal OH and 2.3 bridging OH per nm²", "note": "1s of C in SiH3(NEt2), bonded to 2 H, N and C; counted from free SiH3(NEt2)'s C bonded to 2 H, N and C; its sort is unchecked against measurements", "r²SCAN": -1.6, "HSE06": -1.56, "PBEsol": -1.61}, {"member": "α-cristobalite SiO₂(101) with 4.9 single silanols per nm²", "note": "1s of C in SiH3(NEt2) (which has no bond to the surface), bonded to 2 H, N and C; counted from free SiH3(NEt2)'s C bonded to 2 H, N and C; its sort is unchecked against measurements", "r²SCAN": -0.24, "HSE06": -0.23, "PBEsol": -0.29}], "agreement": {"margin": 0.1, "all methods": {"on_each_member's_sign": {"agree": 5, "disagree": 0}, "on_each_pair's_order": {"agree": 10, "disagree": 0}}, "PBEsol against r²SCAN": {"on_each_member's_sign": {"agree": 5, "disagree": 0}, "on_each_pair's_order": {"agree": 10, "disagree": 0}, "mean_difference": -0.004, "mean_absolute_difference_as_percent_of_the_mean_size": 3.1, "mean_absolute_difference_in_changes_between_members_as_percent_of_their_mean_size": 6.5}, "RPBE against r²SCAN": {"on_each_member's_sign": {"agree": 3, "disagree": 0}, "on_each_pair's_order": {"agree": 3, "disagree": 0}, "mean_difference": -0.12, "mean_absolute_difference_as_percent_of_the_mean_size": 13.7, "mean_absolute_difference_in_changes_between_members_as_percent_of_their_mean_size": 22.4}, "HSE06 against r²SCAN": {"on_each_member's_sign": {"agree": 2, "disagree": 0}, "on_each_pair's_order": {"agree": 1, "disagree": 0}, "mean_difference": 0.025, "mean_absolute_difference_as_percent_of_the_mean_size": 2.7, "mean_absolute_difference_in_changes_between_members_as_percent_of_their_mean_size": 2.2}}}, {"quantity": "shift from free SiH3(NEt2)'s C bonded to 3 H and C, in eV", "methods_and_checks": ["Plane-wave PAW DFT in VASP 6.6.1, as the difference of total energies with and without a core hole, corrected on a surface for the hole's periodic images. Each functional takes the same structure, which r²SCAN+rVV10 in our DFT code relaxed, mostly from a learned potential's proposal. Each element's binding energies are tied to one measured line, so the functionals' agreement on their size shows little, and it's their changes between members that test them. The runs have a frozen core, and on our test molecules r²SCAN's 2p shifts of Al, Si, P and S were on average 6 to 7% larger than all-electron PySCF's, by up to 0.6 eV, and some metals' were off by as large a share or more. A small shift whose initial- and final-state parts nearly cancel can be off by a larger one. A member with unlike atoms of an element gives the sort that its note names. Unless the quantity names an element, that atom can be of another element from one member to the next, as the one that binds comes first. Outside metals each face has its own zero, its vacuum level, so a change of binding energy between faces includes that of their potentials, and spectra wouldn't show it as it stands. Members can differ in their site and coverage, and their own records have the known errors."], "members": [{"member": "bare Cu(111)", "note": "1s of C in SiH3(NEt2), bonded to 3 H and C; counted from free SiH3(NEt2)'s C bonded to 3 H and C; its own record has a doubt; its sort is unchecked against measurements. With a hole in every cell the work function is under 2 eV, so the species probably draws too many electrons.", "r²SCAN": -0.78, "RPBE": -0.96, "PBEsol": -0.81}, {"member": "Ru(0001), with a quarter layer of O in hcp hollows (2×2)", "note": "1s of C in SiH3(NEt2), bonded to 3 H and C; counted from free SiH3(NEt2)'s C bonded to 3 H and C; its own record has a doubt; its sort is unchecked against measurements. With a hole in every cell the work function is under 2 eV, so the species probably draws too many electrons.", "r²SCAN": -0.88, "RPBE": -0.93, "PBEsol": -0.85}, {"member": "bare Mo(110)", "note": "1s of C in SiH3(NEt2), bonded to 3 H and C; counted from free SiH3(NEt2)'s C bonded to 3 H and C; its own record has a doubt; its sort is unchecked against measurements. With a hole in every cell the work function is under 2 eV, so the species probably draws too many electrons.", "r²SCAN": -0.55, "RPBE": -0.68, "PBEsol": -0.54}, {"member": "hydroxylated monoclinic HfO₂(-111), with 2.3 terminal OH and 2.3 bridging OH per nm²", "note": "1s of C in SiH3(NEt2), bonded to 3 H and C; counted from free SiH3(NEt2)'s C bonded to 3 H and C; its sort is unchecked against measurements", "r²SCAN": -0.97, "HSE06": -0.95, "PBEsol": -0.99}, {"member": "α-cristobalite SiO₂(101) with 4.9 single silanols per nm²", "note": "1s of C in SiH3(NEt2) (which has no bond to the surface), bonded to 3 H and C; counted from free SiH3(NEt2)'s C bonded to 3 H and C; its sort is unchecked against measurements", "r²SCAN": -0.1, "HSE06": -0.11, "PBEsol": -0.15}], "agreement": {"margin": 0.1, "all methods": {"on_each_member's_sign": {"agree": 4, "disagree": 0, "too_close_to_tell": 1}, "on_each_pair's_order": {"agree": 8, "disagree": 0, "too_close_to_tell": 2}}, "PBEsol against r²SCAN": {"on_each_member's_sign": {"agree": 4, "disagree": 0, "too_close_to_tell": 1}, "on_each_pair's_order": {"agree": 8, "disagree": 0, "too_close_to_tell": 2}, "mean_difference": -0.012, "mean_absolute_difference_as_percent_of_the_mean_size": 4.3, "mean_absolute_difference_in_changes_between_members_as_percent_of_their_mean_size": 9.7}, "RPBE against r²SCAN": {"on_each_member's_sign": {"agree": 3, "disagree": 0}, "on_each_pair's_order": {"agree": 2, "disagree": 0, "too_close_to_tell": 1}, "mean_difference": -0.12, "mean_absolute_difference_as_percent_of_the_mean_size": 16.3, "mean_absolute_difference_in_changes_between_members_as_percent_of_their_mean_size": 39.4}, "HSE06 against r²SCAN": {"on_each_member's_sign": {"agree": 1, "disagree": 0, "too_close_to_tell": 1}, "on_each_pair's_order": {"agree": 1, "disagree": 0}, "mean_difference": 0.005, "mean_absolute_difference_as_percent_of_the_mean_size": 2.8, "mean_absolute_difference_in_changes_between_members_as_percent_of_their_mean_size": 3.4}}}, {"quantity": "shift from the substrate's own line, of a surface atom that the species has changed, in eV", "methods_and_checks": ["Plane-wave PAW DFT in VASP 6.6.1, as the difference of total energies with and without a core hole, corrected on a surface for the hole's periodic images. Each functional takes the same structure, which r²SCAN+rVV10 in our DFT code relaxed, mostly from a learned potential's proposal. Each element's binding energies are tied to one measured line, so the functionals' agreement on their size shows little, and it's their changes between members that test them. The runs have a frozen core, and on our test molecules r²SCAN's 2p shifts of Al, Si, P and S were on average 6 to 7% larger than all-electron PySCF's, by up to 0.6 eV, and some metals' were off by as large a share or more. A small shift whose initial- and final-state parts nearly cancel can be off by a larger one. A member with unlike atoms of an element gives the sort that its note names. Unless the quantity names an element, that atom can be of another element from one member to the next, as the one that binds comes first. Outside metals each face has its own zero, its vacuum level, so a change of binding energy between faces includes that of their potentials, and spectra wouldn't show it as it stands. Members can differ in their site and coverage, and their own records have the known errors."], "members": [{"member": "bare Cu(111)", "note": "2p3/2 of surface Cu bonded to 9 Cu, and to N of the species; its sort is unchecked against measurements", "r²SCAN": -0.2, "RPBE": -0.2, "PBEsol": -0.2}, {"member": "Ru(0001), with a quarter layer of O in hcp hollows (2×2)", "note": "3d5/2 of surface Ru bonded to H and 9 Ru, and to Si of the species; its sort is unchecked against measurements", "r²SCAN": -0.4, "RPBE": -0.37, "PBEsol": -0.37}, {"member": "bare Mo(110)", "note": "3d5/2 of surface Mo bonded to 10 Mo, and to N of the species; its sort is unchecked against measurements", "r²SCAN": -0.06, "RPBE": -0.08, "PBEsol": -0.07}, {"member": "hydroxylated monoclinic HfO₂(-111), with 2.3 terminal OH and 2.3 bridging OH per nm²", "note": "4f7/2 of surface Hf bonded to 6 O, and to N of the species; its sort is unchecked against measurements", "r²SCAN": 0.09, "HSE06": 0.11, "PBEsol": 0.09}], "agreement": {"margin": 0.1, "all methods": {"on_each_member's_sign": {"agree": 2, "disagree": 0, "too_close_to_tell": 2}, "on_each_pair's_order": {"agree": 6, "disagree": 0}}, "PBEsol against r²SCAN": {"on_each_member's_sign": {"agree": 2, "disagree": 0, "too_close_to_tell": 2}, "on_each_pair's_order": {"agree": 6, "disagree": 0}, "mean_difference": 0.005, "mean_absolute_difference_as_percent_of_the_mean_size": 5.3, "mean_absolute_difference_in_changes_between_members_as_percent_of_their_mean_size": 7.5}, "RPBE against r²SCAN": {"on_each_member's_sign": {"agree": 2, "disagree": 0, "too_close_to_tell": 1}, "on_each_pair's_order": {"agree": 3, "disagree": 0}, "mean_difference": 0.00333, "mean_absolute_difference_as_percent_of_the_mean_size": 7.6, "mean_absolute_difference_in_changes_between_members_as_percent_of_their_mean_size": 14.7}}}, {"quantity": "Si 2p3/2 binding energy from the clean face's vacuum level, in eV", "methods_and_checks": ["Plane-wave PAW DFT in VASP 6.6.1, as the difference of total energies with and without a core hole, corrected on a surface for the hole's periodic images. Each functional takes the same structure, which r²SCAN+rVV10 in our DFT code relaxed, mostly from a learned potential's proposal. Each element's binding energies are tied to one measured line, so the functionals' agreement on their size shows little, and it's their changes between members that test them. The runs have a frozen core, and on our test molecules r²SCAN's 2p shifts of Al, Si, P and S were on average 6 to 7% larger than all-electron PySCF's, by up to 0.6 eV, and some metals' were off by as large a share or more. A small shift whose initial- and final-state parts nearly cancel can be off by a larger one. A member with unlike atoms of an element gives the sort that its note names. Unless the quantity names an element, that atom can be of another element from one member to the next, as the one that binds comes first. Outside metals each face has its own zero, its vacuum level, so a change of binding energy between faces includes that of their potentials, and spectra wouldn't show it as it stands. Members can differ in their site and coverage, and their own records have the known errors."], "members": [{"member": "hydroxylated monoclinic HfO₂(-111), with 2.3 terminal OH and 2.3 bridging OH per nm²", "note": "2p3/2 of Si in SiH3(NEt2), bonded to 3 H and N, and to 2 O of the surface; its sort is unchecked against measurements", "r²SCAN": 106.22, "HSE06": 106.31, "PBEsol": 106.08}, {"member": "α-cristobalite SiO₂(101) with 4.9 single silanols per nm²", "note": "2p3/2 of Si in SiH3(NEt2) (which has no bond to the surface), bonded to 3 H and N; its sort is unchecked against measurements", "r²SCAN": 106.82, "HSE06": 106.85, "PBEsol": 106.76}], "agreement": {"margin": 0.1, "all methods": {"on_each_member's_sign": {"agree": 2, "disagree": 0}, "on_each_pair's_order": {"agree": 1, "disagree": 0}}, "HSE06 against r²SCAN": {"on_each_member's_sign": {"agree": 2, "disagree": 0}, "on_each_pair's_order": {"agree": 1, "disagree": 0}, "mean_difference": 0.06, "mean_absolute_difference_as_percent_of_the_mean_size": 0.1, "mean_absolute_difference_in_changes_between_members_as_percent_of_their_mean_size": 10.0}, "PBEsol against r²SCAN": {"on_each_member's_sign": {"agree": 2, "disagree": 0}, "on_each_pair's_order": {"agree": 1, "disagree": 0}, "mean_difference": -0.1, "mean_absolute_difference_as_percent_of_the_mean_size": 0.1, "mean_absolute_difference_in_changes_between_members_as_percent_of_their_mean_size": 13.3}}}, {"quantity": "N 1s binding energy from the clean face's vacuum level, in eV", "methods_and_checks": ["Plane-wave PAW DFT in VASP 6.6.1, as the difference of total energies with and without a core hole, corrected on a surface for the hole's periodic images. Each functional takes the same structure, which r²SCAN+rVV10 in our DFT code relaxed, mostly from a learned potential's proposal. Each element's binding energies are tied to one measured line, so the functionals' agreement on their size shows little, and it's their changes between members that test them. The runs have a frozen core, and on our test molecules r²SCAN's 2p shifts of Al, Si, P and S were on average 6 to 7% larger than all-electron PySCF's, by up to 0.6 eV, and some metals' were off by as large a share or more. A small shift whose initial- and final-state parts nearly cancel can be off by a larger one. A member with unlike atoms of an element gives the sort that its note names. Unless the quantity names an element, that atom can be of another element from one member to the next, as the one that binds comes first. Outside metals each face has its own zero, its vacuum level, so a change of binding energy between faces includes that of their potentials, and spectra wouldn't show it as it stands. Members can differ in their site and coverage, and their own records have the known errors."], "members": [{"member": "hydroxylated monoclinic HfO₂(-111), with 2.3 terminal OH and 2.3 bridging OH per nm²", "note": "1s of N in SiH3(NEt2), bonded to 2 C and Si, and to Hf of the surface; its sort is unchecked against measurements", "r²SCAN": 403.01, "HSE06": 403.1, "PBEsol": 403.17}, {"member": "α-cristobalite SiO₂(101) with 4.9 single silanols per nm²", "note": "1s of N in SiH3(NEt2) (which has no bond to the surface), bonded to 2 C and Si; its sort is unchecked against measurements", "r²SCAN": 404.4, "HSE06": 404.46, "PBEsol": 404.55}], "agreement": {"margin": 0.1, "all methods": {"on_each_member's_sign": {"agree": 2, "disagree": 0}, "on_each_pair's_order": {"agree": 1, "disagree": 0}}, "HSE06 against r²SCAN": {"on_each_member's_sign": {"agree": 2, "disagree": 0}, "on_each_pair's_order": {"agree": 1, "disagree": 0}, "mean_difference": 0.075, "mean_absolute_difference_as_percent_of_the_mean_size": 0.0, "mean_absolute_difference_in_changes_between_members_as_percent_of_their_mean_size": 2.2}, "PBEsol against r²SCAN": {"on_each_member's_sign": {"agree": 2, "disagree": 0}, "on_each_pair's_order": {"agree": 1, "disagree": 0}, "mean_difference": 0.155, "mean_absolute_difference_as_percent_of_the_mean_size": 0.0, "mean_absolute_difference_in_changes_between_members_as_percent_of_their_mean_size": 0.7}}}, {"quantity": "C 1s binding energy from the clean face's vacuum level, in eV", "methods_and_checks": ["Plane-wave PAW DFT in VASP 6.6.1, as the difference of total energies with and without a core hole, corrected on a surface for the hole's periodic images. Each functional takes the same structure, which r²SCAN+rVV10 in our DFT code relaxed, mostly from a learned potential's proposal. Each element's binding energies are tied to one measured line, so the functionals' agreement on their size shows little, and it's their changes between members that test them. The runs have a frozen core, and on our test molecules r²SCAN's 2p shifts of Al, Si, P and S were on average 6 to 7% larger than all-electron PySCF's, by up to 0.6 eV, and some metals' were off by as large a share or more. A small shift whose initial- and final-state parts nearly cancel can be off by a larger one. A member with unlike atoms of an element gives the sort that its note names. Unless the quantity names an element, that atom can be of another element from one member to the next, as the one that binds comes first. Outside metals each face has its own zero, its vacuum level, so a change of binding energy between faces includes that of their potentials, and spectra wouldn't show it as it stands. Members can differ in their site and coverage, and their own records have the known errors."], "members": [{"member": "hydroxylated monoclinic HfO₂(-111), with 2.3 terminal OH and 2.3 bridging OH per nm²", "note": "1s of C in SiH3(NEt2), bonded to 2 H, N and C; its sort is unchecked against measurements", "r²SCAN": 289.8, "HSE06": 289.86, "PBEsol": 289.81}, {"member": "α-cristobalite SiO₂(101) with 4.9 single silanols per nm²", "note": "1s of C in SiH3(NEt2) (which has no bond to the surface), bonded to 2 H, N and C; its sort is unchecked against measurements", "r²SCAN": 291.15, "HSE06": 291.18, "PBEsol": 291.13}], "agreement": {"margin": 0.1, "all methods": {"on_each_member's_sign": {"agree": 2, "disagree": 0}, "on_each_pair's_order": {"agree": 1, "disagree": 0}}, "HSE06 against r²SCAN": {"on_each_member's_sign": {"agree": 2, "disagree": 0}, "on_each_pair's_order": {"agree": 1, "disagree": 0}, "mean_difference": 0.045, "mean_absolute_difference_as_percent_of_the_mean_size": 0.0, "mean_absolute_difference_in_changes_between_members_as_percent_of_their_mean_size": 2.2}, "PBEsol against r²SCAN": {"on_each_member's_sign": {"agree": 2, "disagree": 0}, "on_each_pair's_order": {"agree": 1, "disagree": 0}, "mean_difference": -0.005, "mean_absolute_difference_as_percent_of_the_mean_size": 0.0, "mean_absolute_difference_in_changes_between_members_as_percent_of_their_mean_size": 2.2}}}]}